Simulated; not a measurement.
{"material": "perovskite BaZrO₃ with 2 Ta for Zr and 1 Ba vacancy in 8 formula units, in the lowest arrangement found, stress-free", "wanted": "its permittivity, soft modes and gap, as a capacitor's dielectric", "series": ["perovskite BaMO₃ with 2 Ta for M and 1 Ba vacancy in 8 formula units, in the lowest arrangement found, stress-free: M changes", "perovskite BaZrO₃ with 2 M for Zr and 1 Ba vacancy in 8 formula units, in the lowest arrangement found, stress-free: M changes", "perovskite AZrO₃ with 2 Ta for Zr and 1 A vacancy in 8 formula units, in the lowest arrangement found, stress-free: A changes"], "method": "Plane-wave PAW DFT in VASP 6.6.1 (a patched build, r10 and r13), at 0 K and without spin, in a neutral periodic cell, Ba₇Zr₆Ta₂O₂₄. It has a cutoff of 600 eV, mostly the GW potentials, a correction for Pulay stress, and 8 k-points, moved a quarter of a step off Γ. The learned potential PET-MAD relaxed all 3 distinct arrangements of the added and missing atoms. It then searched for distortions from 40 shaken starts, and PBEsol relaxed its lowest 2 minima and went on from the lowest. Each functional relaxed the atoms and the lattice itself, and went on downhill wherever a vibration at Γ was unstable, alone or with a strain, whose stiffness was taken from the learned potential. So only distortions with this cell's period were tried. Force constants are by central differences: along all 114 directions in PBEsol, and along the soft and polar ones (21 in r²SCAN+rVV10 and 20 in the LDA) in the others, with PBEsol's between the rest. Optical permittivities and Born charges are by perturbation theory, which VASP doesn't have for meta-GGAs. So each permittivity that is labelled r²SCAN+rVV10 has that functional's structure and forces, but PBEsol's optical part and Born charges on that structure. For fields of 1 MV/cm, the atoms are relaxed at fixed strain under the field's forces on their zero-field Born charges, with the symmetry that the field leaves. Gaps are on a finer mesh through Γ. A hybrid's is for the r²SCAN+rVV10 structure, as PBEsol's gap there plus the hybrid's change from it on a coarse mesh. The dielectric-dependent hybrid is PBE0 with its share of exact exchange set to 1 over PBEsol's mean optical permittivity there. In PBEsol and the LDA the force constants and the relaxations in a field have a real-space grid twice as fine as the structure's, since the force on Zr is sensitive to it.", "definitions": "Permittivities are relative and at fixed strain, for one domain with classical ions at 0 K, and have no part from moving walls, hopping defects or carriers. a, b and c are the conventional axes of the ideal perovskite structure, as this cell deforms them. Where it shears them, values along a, b and c are along the three perpendicular directions that lie nearest to them. A mean is a third of the trace. A numerical range is for every force constant being 0.1 eV/Å² stiffer or softer, and a permittivity is given as over a value where a direction that carries a dipole is too flat to resolve. The permittivity between two fields is the change in electric displacement over the change in field, each applied to the relaxed cell. An axis's soft mode is the lowest transverse vibration that gives at least a tenth of the ions' permittivity along it, or else the one that gives most. Where several give about a tenth, a slight change in the forces can change which that is. A negative frequency is an imaginary one. A polar distortion is one that allows a polarisation which the ions on their ideal sites wouldn't, and may be only a dopant's off-centring. Shifts are from the nearest ideal sites, less the anions' mean shift. Their polarisation has no part from the electrons, and includes that of the atoms that move around a dopant or vacancy, which isn't ferroelectricity. Space groups hold within 0.012 Å, and coordinations are Hoppe's effective ones. A cell's framework is the bonds of the cations on Zr's sites, up to 1.3 times each one's mean length. The cell counts as its phase while it keeps most of the ideal framework's bonds, gains few others, and keeps roughly its shape, so it may be tilted, distorted, or rebuilt around a dopant.", "known_errors": ["Against measurements, where the first method is judged by marks that were set beforehand. In these checks alone, a cell with any polar distortion counts as having a 1/ε of 0, since none of the measured crystals is ferroelectric.", "1/ε of zirconates, hafnates, scandates and like perovskites at room temperature, in r²SCAN+rVV10, PBEsol and the LDA: 22 values are off by a mean 10%, 13% and 11%, or with signs −2.5%, −8% and −2.3% (mark 20%). That passes.", "1/ε between undoped oxides or their axes, in r²SCAN+rVV10, PBEsol and the LDA: 20 changes are off by 23%, 24% and 26% of their mean size (mark 50%); the sign is right in 20, 20 and 20 of 20 (mark 80%). That passes. Scored again afterwards, with each polar cell's own permittivity: 20 changes are off by 24%, 26% and 26% of their mean size; the sign is right in 20, 19 and 20 of 20.", "1/ε with doping or alloying, in rutile, perovskites and MgO, where Al in rutile has only a sign, in r²SCAN+rVV10, PBEsol and the LDA: 7 changes are off by 132%, 122% and 136% of their mean size (mark 50%); the sign is right in 8, 5 and 7 of 10 (mark 80%). That misses. Scored again afterwards, with each polar cell's own permittivity: 7 changes are off by 62%, 72% and 63% of their mean size; the sign is right in 8, 6 and 7 of 10.", "The permittivity in a field has no check against measurements for such oxides.", "Undoped oxides' soft modes at room temperature, in r²SCAN+rVV10, PBEsol and the LDA: 11 values are off by a mean 17%, 27% and 15%, or with signs −14%, −27% and −9% (mark 15%). That misses.", "Undoped oxides' lattice constants at room temperature, in r²SCAN+rVV10, PBEsol and the LDA: 12 values are off by a mean 0.2%, 0.3% and 1.2%, or with signs −0.2%, −0.3% and −1.2% (mark 0.5%). That passes.", "Undoped oxides' optical permittivity, which for the first method is PBEsol's on its structure, in r²SCAN+rVV10, PBEsol and the LDA: 7 values are off by a mean 15%, 16% and 15%, or with signs 15%, 16% and 15% (mark 10%). That misses.", "Undoped oxides' gaps, mostly optical ones, in HSE06, the dielectric-dependent hybrid, r²SCAN+rVV10, PBEsol and the LDA: 18 values are off by a mean 8%, 6%, 29%, 42% and 40%, or with signs −2.6%, 3.0%, −29%, −42% and −40% (mark 10%); 11 changes are off by 38%, 20%, 38%, 48% and 43% of their mean size (mark 50%); the sign is right in 10, 11, 10, 9 and 10 of 11 (mark 80%). That passes.", "A ferroelectric cell's permittivity is that of one frozen domain. So a dopant or strain that makes it more polar can lower it here, and yet raise it at room temperature, by bringing the Curie point nearer. No such permittivity has a check against measurements.", "A finer k-mesh moved a soft mode's force constant by up to 0.1 eV/Å² in rutile, anatase and SrTiO₃, which is about 3% of a permittivity of 100, and 30% of one of 1,000. Equivalent axes can differ by as much. Four cases were repeated whole on finer meshes, which moved their gaps by under 1%.", "In the first 63 repeats in Quantum ESPRESSO, with other potentials, PBEsol's 1/ε differed by a median 3%. Soft crystals differed more: KTaO₃'s permittivity was about 330 here and 2,500 there, and BaO's 109 and 75.", "A doped cell is one arrangement, and not an average over them. So the arrangement, and the cell's shape, can decide the sign of a change, and of a trend with the share.", "The learned potential slightly favours polar forms. Of the first 135 cells that were searched again from another seed, two ended lower, by 1 and 4 meV per formula unit. "], "static_permittivity_along_a_b_c": {"r²SCAN+rVV10": [52.8, 52.8, 52.8], "PBEsol": [66.6, 66.6, 66.6], "LDA": [59.7, 59.7, 59.7]}, "mean_static_permittivity": {"r²SCAN+rVV10": 52.8, "PBEsol": 66.6, "LDA": 59.7}, "principal_static_permittivities": {"r²SCAN+rVV10": [50.5, 50.5, 57.5], "PBEsol": [61.0, 61.0, 77.9], "LDA": [54.0, 54.0, 71.0]}, "optical_permittivity_along_a_b_c": {"PBEsol on the r²SCAN+rVV10 structure": [4.97, 4.97, 4.97], "PBEsol": [4.97, 4.97, 4.97], "LDA": [4.97, 4.97, 4.97]}, "along c (the most polarisable axis in PBEsol)": {"static_permittivity's_numerical_range": {"r²SCAN+rVV10": [51.2, 54.6], "PBEsol": [63.5, 70.2], "LDA": [57.0, 63.1]}, "permittivity_between_fields_of_±1_MV_per_cm": {"r²SCAN+rVV10": 52.1, "PBEsol": 65.0, "LDA": 58.6}, "polarisation_gained_in_each_field_uC_per_cm2": {"r²SCAN+rVV10": [4.53, 4.53], "PBEsol": [5.66, 5.66], "LDA": [5.1, 5.1]}, "energy_stored_in_each_field_J_per_cm3": {"r²SCAN+rVV10": [2.22, 2.22], "PBEsol": [2.79, 2.79], "LDA": [2.52, 2.52]}}, "soft_mode_along_a_b_c_per_cm": {"r²SCAN+rVV10": [121, 121, 121], "PBEsol": [94, 94, 94], "LDA": [97, 97, 97]}, "its_share_of_the_ions'_permittivity": {"r²SCAN+rVV10": [0.25, 0.25, 0.25], "PBEsol": [0.15, 0.15, 0.15], "LDA": [0.14, 0.14, 0.14]}, "the_cell's_lowest_and_highest_optical_vibration_per_cm": {"PBEsol": [58, 824]}, "gap_eV": {"r²SCAN+rVV10": 3.5, "PBEsol": 2.96, "LDA": 2.97, "HSE06": 4.5, "dielectric-dependent hybrid": 4.81}, "dielectric-dependent_hybrid's_share_of_exact_exchange": 0.201, "space_group": {"r²SCAN+rVV10": "R-3m", "PBEsol": "R-3m", "LDA": "R-3m"}, "a_b_c_A": {"r²SCAN+rVV10": [4.149, 4.149, 4.149], "PBEsol": [4.138, 4.138, 4.138], "LDA": [4.108, 4.108, 4.108]}, "angles_deg": {"r²SCAN+rVV10": [89.8, 90.2, 90.2], "PBEsol": [89.8, 90.2, 90.2], "LDA": [89.8, 90.2, 90.2]}, "volume_per_formula_unit_A3": {"r²SCAN+rVV10": 71.42, "PBEsol": 70.85, "LDA": 69.34}, "mean_polar_shift_of_Zr_along_a_b_c_A": {"r²SCAN+rVV10": [0.0, 0.0, 0.0], "PBEsol": [0.0, 0.0, 0.0], "LDA": [0.0, 0.0, 0.0]}, "mean_angle_at_the_anions_that_join_octahedra_deg": {"r²SCAN+rVV10": 175.0, "PBEsol": 174.8, "LDA": 174.6}, "what_explains_them_in_r²SCAN+rVV10": {"by_element": {"Ba": {"mean_bond_A": 2.918, "shortest_bond_A": 2.808, "coordination": 11.9, "largest_shift_A": 0.0, "mean_PBEsol_born_charge_along_a_b_c_e": [2.73, 2.73, 2.73]}, "Zr": {"mean_bond_A": 2.097, "shortest_bond_A": 2.057, "coordination": 5.9, "largest_shift_A": 0.06, "mean_PBEsol_born_charge_along_a_b_c_e": [6.31, 6.31, 6.31]}, "Ta": {"mean_bond_A": 2.001, "shortest_bond_A": 1.992, "coordination": 6.0, "largest_shift_A": 0.01, "mean_PBEsol_born_charge_along_a_b_c_e": [7.38, 7.38, 7.38]}, "O": {"largest_shift_A": 0.12, "mean_PBEsol_born_charge_along_a_b_c_e": [-2.99, -2.99, -2.99]}}, "framework's_bonds": {"ideal": 48, "lost": 0, "new": 0}, "valence_edge": {"over_the_mean_potential_at_the_oxygen_cores_eV": 121.81, "elements'_shares": {"O": 0.99}}, "conduction_edge": {"over_the_mean_potential_at_the_oxygen_cores_eV": 125.31, "elements'_shares": {"Zr": 0.53, "Ta": 0.37, "Ba": 0.05, "O": 0.05}}}, "changes": {"from": "perovskite BaZrO₃, stress-free", "1000 over the mean static permittivity": {"r²SCAN+rVV10": -1.7, "PBEsol": -3.0, "LDA": -3.7, "methods_agree_on_the_sign": "yes"}, "the permittivity between fields of ±1 MV/cm along the most polarisable axis": {"r²SCAN+rVV10": 3.7, "PBEsol": 8.8, "LDA": 8.8, "methods_agree_on_the_sign": "yes"}, "the gap, in eV": {"r²SCAN+rVV10": -0.24, "PBEsol": -0.29, "LDA": -0.31, "HSE06": -0.25, "dielectric-dependent hybrid": -0.26, "methods_agree_on_the_sign": "yes"}}, "r²SCAN+rVV10_structure": {"cell_A": [[8.298, -0.012, -0.012], [-0.012, 8.298, 0.012], [-0.012, 0.012, 8.298]], "fractional_positions": {"Ba": "0.0000 0.0000 0.5000; 0.0000 0.5000 0.0000; 0.0000 0.5000 0.5000; 0.5000 0.0000 0.0000; 0.5000 0.0000 0.5000; 0.5000 0.5000 0.0000; 0.5000 0.5000 0.5000", "Zr": "0.2449 0.2470 0.2470; 0.2470 0.2449 0.7530; 0.2470 0.7530 0.2449; 0.7530 0.2470 0.7551; 0.7530 0.7551 0.2470; 0.7551 0.7530 0.7530", "Ta": "0.2493 0.7507 0.7507; 0.7507 0.2493 0.2493", "O": "0.2604 0.2604 0.0000; 0.9906 0.2566 0.2566; 0.2604 0.0000 0.2604; 0.2513 0.2513 0.5000; 0.0000 0.2604 0.7396; 0.2566 0.9906 0.7434; 0.2566 0.7434 0.9906; 0.0000 0.7396 0.2604; 0.2513 0.5000 0.2513; 0.2509 0.7491 0.5085; 0.0094 0.7434 0.7434; 0.2509 0.5085 0.7491; 0.7434 0.2566 0.0094; 0.5085 0.2509 0.2509; 0.7434 0.0094 0.2566; 0.7491 0.2509 0.4915; 0.5000 0.2513 0.7487; 0.7396 0.0000 0.7396; 0.7396 0.7396 0.0000; 0.5000 0.7487 0.2513; 0.7491 0.4915 0.2509; 0.7487 0.7487 0.5000; 0.4915 0.7491 0.7491; 0.7487 0.5000 0.7487"}}, "run_times": ["a search with the learned potential PET-MAD (39 atoms): 139 s on 16 vCPUs (Intel Xeon).", "PBEsol relaxation in VASP, 3 runs (39 atoms): 355 to 558 s each on 32 vCPUs (AMD EPYC, Intel Xeon).", "PBEsol forces on displaced atoms in VASP, 4 runs (39 atoms): 1,507 to 1,792 s each on 32 vCPUs (AMD EPYC, Intel Xeon).", "r²SCAN+rVV10 relaxation in VASP (39 atoms): 1,458 s on 32 vCPUs (AMD EPYC).", "PBEsol permittivity and Born charges by perturbation theory in VASP, 2 runs (39 atoms): 2,470 to 3,224 s each on 32 vCPUs (AMD EPYC).", "r²SCAN+rVV10 forces on displaced atoms in VASP, 3 runs (39 atoms): 748 to 1,581 s each on 32 vCPUs (AMD EPYC).", "LDA relaxation in VASP (39 atoms): 699 s on 32 vCPUs (AMD EPYC).", "LDA forces on displaced atoms in VASP, 3 runs (39 atoms): 265 to 1,037 s each on 32 vCPUs (AMD EPYC, Intel Xeon).", "r²SCAN+rVV10 relaxation under constant forces in VASP (39 atoms): 1,193 s on 32 vCPUs (AMD EPYC).", "r²SCAN+rVV10 levels on a fine mesh in VASP (39 atoms): 999 s on 32 vCPUs (AMD EPYC).", "PBEsol relaxation under constant forces in VASP (39 atoms): 428 s on 32 vCPUs (Intel Xeon).", "PBEsol levels on a fine mesh in VASP, 2 runs (39 atoms): 723 to 846 s each on 32 vCPUs (AMD EPYC).", "LDA permittivity and Born charges by perturbation theory in VASP (39 atoms): 1,258 s on 32 vCPUs (AMD EPYC).", "LDA relaxation under constant forces in VASP (39 atoms): 607 s on 32 vCPUs (Intel Xeon).", "LDA levels on a fine mesh in VASP (39 atoms): 503 s on 32 vCPUs (Intel Xeon).", "HSE06 single point in VASP (39 atoms): 3,290 s on 32 vCPUs (Intel Xeon).", "dielectric-dependent hybrid single point in VASP (39 atoms): 1,310 s on 32 vCPUs (AMD EPYC)."]}